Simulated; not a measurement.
{"formula": "Lu2CoGe2", "space_group": "C2/m", "property": "Bader charges", "method": {"name": "r²SCAN, with Bader's analysis of the density", "program": "our DFT code", "known_error": "In our tests on over 100 crystals, our DFT code's and VASP's mean charges of an element differed by 0.01 e in the median, and by about 0.3 e at most, in perchlorates, where our DFT code's match a calculation with all the electrons."}, "notes": ["Sites are numbered by element in the order of the structure's list, and are given only where an element's atoms differ by 0.05 e or more.", "A Bader charge is not an oxidation state: in a salt it's usually smaller, and in an alloy it also counts how the atoms share the space.", "Our own script averages the atoms' charges, and gives any maximum of the density on a bond between two like atoms of a non-metal or metalloid to those atoms.", "Electrons between the atoms, as in an electride, count as an atom's unless the density has a maximum there.", "The remaining notes are on the crystal's structure and ground state.", "r²SCAN puts the magnetic metals Cr, Fe and Co too low in energy beside many of their compounds, so one that has been made can seem unstable, most of all where that element is among its competing phases."], "caution": "The crystal's structure or ground state is in some doubt; see the notes after the results.", "values": {"mean_charges_e": {"Lu": 1.56, "Co": -0.78, "Ge": -1.17}, "charges_of_unlike_sites_e": {"Ge1": -0.86, "Ge2": -1.48}, "mean_basin_volumes_Å3": {"Lu": 15.2, "Co": 16.4, "Ge": 22.5}}, "structure": {"cell": {"a": 10.125, "b": 4.11, "c": 9.916, "beta": 117.24}, "sites": [["Lu", "4i", 0.0065, 0, 0.3331], ["Lu", "4i", 0.1888, 0, 0.116], ["Co", "4i", 0.2736, 0, 0.6572], ["Ge", "4i", 0.3444, 0, 0.4394], ["Ge", "4i", 0.4837, 0, 0.1215]], "relaxed_in": "r²SCAN", "starting_structure": "a calculated one from the Materials Project"}, "ground_state": {"method": "r²SCAN", "program": "our DFT code", "energy_above_hull_meV_per_atom": 12, "magnetic_order": "antiferromagnetic", "kind_of_order_is_decided_in_this_method": false}, "notes_on_the_results": {"notes": ["The remaining notes are on the crystal's structure and ground state.", "The magnetic order is undecided, since the lowest states are too close to rank with confidence. DFT often gives a metal weak moments that the real one lacks, so this one's may not be real."]}, "run_times": {"this_property": ["Our DFT code, r²SCAN single point with Bader charges (20 atoms, 270 k-points, spin-polarised): 5.2 min on 16 vCPUs (AMD EPYC)."]}}